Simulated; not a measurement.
{"formula": "Ca2NiCoSi4O12", "space_group": "C2", "property": "relaxed structure and formation energy", "method": {"name": "r²SCAN+U (U = 2.4 eV on Ni and 2.3 eV on Co)", "program": "dft", "known_error": "On oxides and halides with a U in our tests, it missed measured formation enthalpies by 0.03 eV per atom and volumes by 1% on average. Its competing phases and elements may have used any of our builds. Put on one zero, their energies agreed within 0.13 meV per atom in nine of ten, but about one magnetic run in fifty ended in another state."}, "notes": ["A learned potential took the relaxation's first steps, and DFT finished it. No distortion of lower symmetry was looked for, except any that an order of spins or orbitals brings, so the crystal may be unstable against one.", "The hull is built from a list of measured and predicted phases of these elements, in the same method. Most of those were relaxed by a learned potential and then loosely by DFT, which in a few left the potential's cell as it was.", "The energies of the metals with a U, and of O₂, F₂ and Cl₂, each have a shift that is fitted to measured formation enthalpies.", "A label such as Ca1 counts that element's sites, in the structure's order.", "Our list of phases has no other structure of this formula, so none was compared.", "The relaxed crystal is itself among the listed phases, one from the Materials Project.", "Its gap is called direct or indirect in the zone of the magnetic cell, which is twice as large as the crystal's primitive cell and folds its bands.", "In our tests on oxides, the gap in r²SCAN with a U missed measured ones by 0.5 eV on average, and was about as often too wide as too narrow.", "r²SCAN+U can choose the wrong magnetic order, or give one to a crystal that really has none."], "caution": "Some of these results are doubtful; see the notes after them.", "structure": {"cell": {"a": 9.801, "b": 8.915, "c": 5.249, "beta": 105.81}, "sites": [["Ca", "2a", 0, 0, 0], ["Ca", "2b", 0, 0.4039, 0.5], ["Ni", "2a", 0, 0.6106, 0], ["Co", "2b", 0, 0.7936, 0.5], ["Si", "4c", 0.2131, 0.1092, 0.521], ["Si", "4c", 0.2124, 0.295, 0.0194], ["O", "4c", 0.1167, 0.6134, 0.3915], ["O", "4c", 0.1174, 0.7893, 0.8982], ["O", "4c", 0.1386, 0.4524, 0.9284], ["O", "4c", 0.1398, 0.952, 0.4283], ["O", "4c", 0.1482, 0.1832, 0.755], ["O", "4c", 0.1498, 0.2208, 0.2561]], "relaxed_in": "r²SCAN+U (U = 2.4 eV on Ni and 2.3 eV on Co)", "before_relaxation": {"source": "a calculated one from the Materials Project", "space_group": "C2", "cell": {"a": 9.921, "b": 9.021, "c": 5.312, "beta": 106.27}, "sites": [["Ca", "2a", 0, 0, 0], ["Ca", "2b", 0, 0.4061, 0.5], ["Ni", "2a", 0, 0.6105, 0], ["Co", "2b", 0, 0.7952, 0.5], ["Si", "4c", 0.2132, 0.1102, 0.5207], ["Si", "4c", 0.2126, 0.2956, 0.0197], ["O", "4c", 0.1164, 0.6142, 0.3908], ["O", "4c", 0.1167, 0.7902, 0.8951], ["O", "4c", 0.1378, 0.4522, 0.9282], ["O", "4c", 0.1391, 0.9537, 0.4274], ["O", "4c", 0.149, 0.1849, 0.7536], ["O", "4c", 0.15, 0.2208, 0.2542]]}}, "values": {"formation_energy_eV_per_atom": -2.884, "energy_above_hull_meV_per_atom": 0, "band_gap_eV": 3.8, "gap_is_direct": false, "least_direct_gap_eV": 3.82, "density_g_per_cm3": 3.78, "volume_Å3_per_atom": 11.03, "magnetic_order": "antiferromagnetic", "kind_of_order_is_decided_in_this_method": true, "net_moment_μB_per_formula_unit": 0.0, "dimensions_of_bonding": 3, "is_polar": true, "nearest_neighbours_Å": {"Si–O": 1.59, "Ni–O": 2.06, "Co–O": 2.07, "Ca–O": 2.33}, "neighbours": {"Ca1 and Ca2": "8 O at 2.33 to 2.74 Å", "Ni": "6 O (4 at 2.06 and 2 at 2.12 Å) [NiO₆ octahedron, angles 82 to 94°]", "Co": "6 O (2 at 2.07, 2 at 2.09 and 2 at 2.14 Å) [CoO₆ octahedron, angles 83 to 94°]", "Si1 and Si2": "4 O at 1.59 to 1.69 Å [SiO₄ tetrahedron, angles 104 to 118°]", "O1 and O2": "1 Si at 1.61 Å, 1 Ni at 2.06 to 2.12 Å, 1 Co at 2.09 to 2.14 Å and 1 Ca at 2.34 Å", "O3": "1 Si at 1.59 Å, 1 Ni at 2.06 Å (Si–O–Ni 145°) and 1 Ca at 2.33 Å", "O4": "1 Si at 1.59 Å, 1 Co at 2.07 Å (Si–O–Co 144°) and 1 Ca at 2.33 Å", "O5 and O6": "2 Si at 1.67 to 1.69 Å (135 to 136° apart) and 2 Ca at 2.59 to 2.74 Å"}, "shortest_distances_of_other_pairs_Å": {"Ni–Co": 3.09, "Si–Si": 3.1, "Ca–Si": 3.1, "Ca–Co": 3.2, "Ca–Ni": 3.21, "Ni–Si": 3.22, "Co–Si": 3.23}, "lowest_mixture_of_other_formulas": [{"formula": "Ca4Ni3CoSi8O24", "space_group": "P2", "share_of_atoms": 0.5, "formation_energy_eV_per_atom": -2.883, "structure_is_from": "the Materials Project"}, {"formula": "Ca4NiCo3Si8O24", "space_group": "P1", "share_of_atoms": 0.5, "formation_energy_eV_per_atom": -2.885, "structure_is_from": "the Materials Project"}], "energy_above_that_mixture_meV_per_atom": 0}, "notes_on_the_results": {"notes": ["Through its 8 O, Ca1 shares edges with 2 Ca, 1 Ni, 2 Co and 4 Si, and corners with 4 Si. Through its 8 O, Ca2 shares edges with 2 Ca, 2 Ni, 1 Co and 4 Si, and corners with 4 Si. Through its 6 O, Ni shares edges with 3 Ca and 2 Co, and corners with 6 Si. Through its 6 O, Co shares edges with 3 Ca and 2 Ni, and corners with 6 Si. Through its 4 O, Si1 shares edges with 2 Ca, and corners with 2 Ca, 1 Ni, 2 Co and 2 Si (Si–O–Si 135 to 136°). Through its 4 O, Si2 shares edges with 2 Ca, and corners with 2 Ca, 2 Ni, 1 Co and 2 Si (Si–O–Si 135 to 136°).", "The formation energy is relative to fcc Ca, Ni's fitted energy, Co's fitted energy, diamond Si and O₂'s fitted energy.", "Occupations of the d shells' natural orbitals, out of 1 for each spin, with U = 2.3 eV on Co and 2.4 eV on Ni: Ni, majority 1.00 × 5 and minority 1.00 × 3, 0.13, 0.12; Co, majority 1.00 × 3, 0.99 × 2 and minority 1.00, 0.99, 0.11, 0.10, 0.03.", "The electrons with a U may settle in several states, and this is the lowest that a search found in this cell. The orbitals with a U have less symmetry than the starting structure, and the atoms were free to follow."]}, "run_times": {"relaxation_and_ground_state": ["The learned potential PET-OMat, first guess at the structure, which DFT may not use (20 atoms): 13 s on 4 vCPUs (AMD EPYC).", "r²SCAN+U single point, 3 runs (20 atoms, 45 k-points): from 20 s (light settings) to 41 s (spin-polarised) on 4 vCPUs (AMD EPYC), summing to 1.7 min.", "r²SCAN+U single point, 16 runs (spin-polarised): from 12 s (20 atoms, 45 k-points, light settings) to 38 s (40 atoms, 24 k-points, light settings) on 16 vCPUs (AMD EPYC), summing to 5.3 min.", "r²SCAN+U search for the lowest filling of the orbitals, 2 runs (spin-polarised, light settings): 43 s (40 atoms, 6 k-points) and 2.6 min (20 atoms, 12 k-points) on 4 vCPUs (AMD EPYC).", "r²SCAN+U relaxation, 5 runs (spin-polarised): from 31 s (20 atoms, 45 k-points, 5 steps) to 1.7 min (40 atoms, 96 k-points, 2 steps) on 16 vCPUs (AMD EPYC), summing to 5.1 min.", "r²SCAN+U single point with band energies, 2 runs (40 atoms, 96 k-points, spin-polarised): 1.8 min (bands at 21 k-points) and 2.4 min (bands at 68 k-points) on 16 vCPUs (AMD EPYC).", "Together these used 4.2 vCPU-hours."]}}